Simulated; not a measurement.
{"formula": "ZnS", "space_group": "P6_3mc", "property": "point defect", "of": {"defect": "Li on Zn's site", "site": ["Zn", "2b", "1/3", "2/3", 0.1249]}, "method": {"name": "DD-RSH-CAM supercell at one k-point, with the atoms held where r²SCAN left them after a search in PBEsol, and corrected for its size", "program": "VASP 6.6.1, with our DFT code for the band gap and the permittivities, and pydefect 0.10.1 for the correction", "known_error": "Four deep acceptors' levels were 0.4 to 1.2 eV deeper than measured."}, "notes": ["VASP then ran DD-RSH-CAM on four of the defect's structures and on the perfect cell, with the atoms held. Those are the states that were stable in r²SCAN or might become so, and the hybrid hasn't tested any other charge. The valence-band top is the perfect cell's highest level, moved by r²SCAN's step from its k-point to the true top, and the gap of 4.1 eV is DD-RSH-CAM's by our DFT code. DD-RSH-CAM's share of exact exchange falls from 100% at short range to 18% at long range, which is the inverse of the crystal's electronic permittivity, and is half way between at 0.4 Å.", "This Li has no valence electron left to give once the defect's charge is −1, so at +1 the further holes are on the host's atoms, some of which may have formed a new bond. Only the nearest neighbours are listed, so longer bonds may be left out.", "The remaining notes are on the crystal's structure and ground state.", "The gap in r²SCAN is typically 20 to 30% too narrow, by our tests."], "caution": "Some of these results are doubtful; see the notes after them.", "structure": {"cell": {"a": 3.81, "c": 24.913}, "sites": [["Zn", "2a", 0, 0, 0], ["Zn", "2b", "1/3", "2/3", 0.1249], ["Zn", "2b", "1/3", "2/3", 0.3751], ["Zn", "2b", "1/3", "2/3", 0.75], ["S", "2a", 0, 0, 0.0937], ["S", "2b", "1/3", "2/3", 0.2186], ["S", "2b", "1/3", "2/3", 0.4688], ["S", "2b", "1/3", "2/3", 0.8438]], "relaxed_in": "r²SCAN", "starting_structure": "a measured one from the Crystallography Open Database"}, "values": {"host_band_gap_eV": 4.1, "stable_charges": [1, 0, -1], "further_charges_may_be_stable": true, "transition_levels": [{"charges": "+1/0", "above_valence_band_eV": 0.46, "below_conduction_band_eV": 3.64}, {"charges": "0/-1", "above_valence_band_eV": 0.61, "below_conduction_band_eV": 3.49}]}, "measured": ["Measured on ZnS (phase not stated): defect level above the valence band 150 meV (for Li, acceptor).", "Measured on ZnS (phase not stated): defect level above the valence band 150 meV, or 0.15 eV (for Li, acceptor)."], "ground_state": {"method": "r²SCAN", "program": "our DFT code", "energy_above_hull_meV_per_atom": 0, "magnetic_order": "none"}, "notes_on_the_results": {"notes": ["Charges from +1 to −1 were calculated, in a supercell of 112 atoms whose images lie 10.1 Å apart. There, at one mean-value k-point, away from Γ, VASP relaxed ten defect structures with PBEsol, and then, with r²SCAN, the best at each charge that the defect held. A relaxation stops, often at its first step in the second functional, once it is predicted to gain under 4 meV more in the first or 8 meV in the second, and that gain is counted. One that runs out of steps may have up to 50 meV left. The size correction (after Kumagai and Oba) uses a static permittivity of 8.5 to 8.6 by axis. Of three sites it is on the one that is lowest at a charge of −1, by 0.00 and 0.01 eV in PBEsol. Its other charges were started only there, and on another site its levels may differ. Of the four sites that Zn has, only three were calculated.", "As the Fermi level rises through the gap, the defect's charge goes from +1 to 0, then −1. (+1/0) lies 0.46 eV above the valence-band top and 3.64 eV below the conduction-band bottom. (0/−1) lies 0.61 eV above the valence-band top and 3.49 eV below the conduction-band bottom.", "Counting from the valence-band top, the study from r²SCAN's energies, in HSE06's gap of 3.4 eV, has (0/−1) at 0.44 eV. That puts (0/−1) 2.95 eV below HSE06's conduction-band bottom. That study's energy at a charge of 0 isn't plain r²SCAN's, whose self-interaction tends to spread a carrier. The trapped hole's energy is taken from its orbital, as calculated in the same structure without that carrier.", "At a charge of −1, it has 4 S at 2.36 Å, where Zn had 4 S at 2.33 Å. At a charge of 0, with one unpaired electron and 39% of the atoms' spin on two S, it has 4 S at 2.33 to 2.58 Å, where Zn had 4 S at 2.33 Å. At a charge of +1, it has 4 S at 2.23 to 2.37 Å, where Zn had 4 S at 2.33 Å, and lies 0.5 Å off the site, and 2 S atoms have moved 0.9 Å off their sites.", "With self-interaction taken out, the study in r²SCAN traps a hole 0.44 eV from the valence-band top, at a charge of 0. Methods can differ by half an eV or more on such a carrier, even on one structure.", "No starting structure put a second hole into the first one's distortion, so a state with two may lie lower than any here, which would deepen its level or add one.", "The charge 0 is stable by only 0.07 eV, which is within this method's error, so it may not be stable at all.", "Another form of this crystal is 1 meV per atom lower, so this one may be unstable to a distortion that this supercell can't hold."]}, "run_times": {"this_property": ["Our DFT code, r²SCAN DFPT permittivity and Born charges with their ground state (16 atoms, 98 k-points, further k-points of its own for the field's response): 71 s on 16 vCPUs (Intel Xeon).", "Our DFT code, RPA@r²SCAN dielectric matrix at one q-point with its ground state (16 atoms, 4 k-points, 1,307 empty bands, 150 eV screening cutoff): 30 s on 16 vCPUs (AMD EPYC).", "Our DFT code, DD-RSH-CAM single point (16 atoms, 36 k-points): 65 s on 16 vCPUs (AMD EPYC).", "Our DFT code, r²SCAN single point (16 atoms, 36 k-points): 8 s on 4 vCPUs (Intel Xeon 6975P-C).", "Our DFT code, HSE06 single point (16 atoms, 36 k-points): 28 s on 16 vCPUs (AMD EPYC).", "Our DFT code, r²SCAN single point with band energies (16 atoms, 128 k-points, bands at 4 k-points): 19 s on 4 vCPUs (Intel Xeon 6975P-C).", "Our DFT code, r²SCAN DFPT Γ-point phonons, permittivity and Born charges with their ground state (16 atoms, 98 k-points, further k-points of its own for the field's response): 97 s on 16 vCPUs (AMD EPYC).", "pydefect, finite-size charge corrections, 18 runs: 2 to 6 s each on 4 vCPUs, summing to 61 s.", "Its runs, timed or not, include those on the perfect crystal, and the semilocal search for the defect's structures."]}}